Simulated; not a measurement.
{"formula": "SrTiO3", "space_group": "I4/mcm", "property": "point defect", "of": {"defect": "Li on Sr's site"}, "method": {"name": "r²SCAN supercell at one k-point, searched from several starting structures in PBEsol, corrected for its size, and set against HSE06's band edges", "program": "VASP 6.6.1, with our DFT code for the band edges and the permittivity, and pydefect 0.10.1 for the correction", "known_error": "Twenty-four acceptors' levels were 0.26 eV from measured ones on average, and mostly too deep; formation energies were 0.5 eV off for Schottky and Frenkel pairs, nearly all in halides, and a like calculation of neutral oxygen vacancies was 0.8 eV off."}, "notes": ["Charges from +1 to −1 were calculated, in a supercell of 60 atoms whose images lie 9.6 Å apart. There, at one mean-value k-point, away from Γ, VASP relaxed eight defect structures with PBEsol, and then, with r²SCAN, the best at each charge that the defect held. A relaxation stops, often at its first step in the second functional, once it is predicted to gain under 4 meV more in the first or 8 meV in the second, and that gain is counted. One that runs out of steps may have up to 50 meV left. The size correction (after Kumagai and Oba) uses a static permittivity taken as over 200. In our DFT code's perturbation theory with r²SCAN a polar vibration is imaginary, at 88i cm⁻¹, so the crystal has no static permittivity of its own, and that vibration is taken as real and very soft.", "The remaining notes are on the crystal's structure and ground state.", "The gap in r²SCAN is typically 20 to 30% too narrow, by our tests."], "caution": "Some of these results are doubtful; see the notes after them.", "structure": {"cell": {"a": 5.518, "c": 7.827}, "sites": [["Sr", "4b", 0, 0.5, 0.25], ["Ti", "4c", 0, 0, 0], ["O", "4a", 0, 0, 0.25], ["O", "8h", 0.2333, 0.7333, 0]], "relaxed_in": "r²SCAN", "starting_structure": "a calculated one from the Materials Project"}, "values": {"host_band_gap_eV": 3.39, "stable_charges": [1, -1], "transition_levels": [{"charges": "+1/-1", "above_valence_band_eV": 0.52, "below_conduction_band_eV": 2.87}], "formation_energy_with_fermi_level_at_valence_band_top_eV": {"+1": 1.75, "-1": 2.79}, "formation_energy_with_fermi_level_in_mid_gap_eV": 1.09, "growth_for_these_energies": {"favours_the_defect": "most", "chemical_potentials_from_elements_at_0_K_eV": {"Li": -3.04, "Sr": -6.13}, "in_equilibrium_with": ["O₂ gas at 1000 K and 1 bar", "solid Li₂TiO₃ from the Materials Project", "solid Li₂SrTi₆O₁₄"]}}, "ground_state": {"method": "r²SCAN", "program": "our DFT code", "energy_above_hull_meV_per_atom": 0, "magnetic_order": "none"}, "notes_on_the_results": {"notes": ["By its imaginary polar vibration the perfect crystal would distort at 0 K, and these numbers are for the undistorted form.", "Aligned by the mean electrostatic potential, HSE06's valence-band top lies 0.70 eV below r²SCAN's, and its conduction-band bottom 0.40 eV above r²SCAN's, whose gap is 2.29 eV with the supercell's settings. Unless it is said below, a deep level stays put while those edges move, so its depth changes by that edge's shift.", "The level (+1/−1) takes more than one electron at once (negative U), and there the charge 0 lies 0.33 eV higher with its hole self-trapped (and its self-interaction taken out).", "At a charge of −1, it has 6 O at 2.06 to 2.83 Å, where Sr had 12 O at 2.67 to 2.86 Å (of which 6 O are now 3.09 to 3.59 Å away), and lies 0.9 Å off the site. At a charge of +1, it has 7 O at 2.01 to 2.89 Å, where Sr had 12 O at 2.67 to 2.86 Å (of which 5 O are now 3.01 to 3.57 Å away), and lies 0.7 Å off the site, and one O atom has moved 1.4 Å off its site.", "The following capture's numbers are only for information, and aren't settled, since one of its two states is never stable. At a charge of 0 the defect can capture an electron from the conduction-band bottom, which frees 3.19 eV. The atoms then move, by 1.7 amu^½ Å in mass-weighted distance, and give 0.87 eV to phonons, so the emission peaks at 2.33 eV. Of that relaxation, 0.34 eV is the correction for the cell's size, mostly for the ions' polarisation beyond it. The motion and its forces are only those within the cell. By the forces that set off that motion, the phonons' mean energy is 62 meV, and so the Huang–Rhys factor is 14. That makes the band 0.55 eV wide at half its height in the cold, and 0.60 eV at 300 K. The two states' parabolas cross 1.6 eV up, which is the classical barrier to capture without light. Any error in HSE06's gap passes into these energies. This capture is at the level (0/−1), 0.19 eV above the valence-band top and 3.19 eV below the conduction-band bottom. That isn't among the levels above, since the state at a charge of 0 misses being stable by 0.33 eV where it comes nearest. In that state the hole traps itself. 57% of its orbital is on one O, with 23% in all on three more O nearby. The first O's 2 bonds to Ti, of 1.93 Å, lengthen by 0.11 Å, and its 3 bonds to Sr, of 2.66 to 2.84 Å, change by between −0.07 and +0.09 Å.", "With the Fermi level at the valence-band top, the formation energy is 2.60 eV at a charge of 0. By these runs that charge is never stable.", "O₂ is taken as no richer than at 1000 K and 1 bar, and all else is at 0 K. With the Fermi level less than 0.60 eV below the conduction-band bottom its energy is below zero, so it would form until it had pushed the Fermi level back.", "Places off the site weren't searched at a charge of −1, and so small an ion may lie lower at one. This Li has no valence electron left to give once the defect's charge is −1, so at +1 the further holes are on the host's atoms, some of which may have formed a new bond. Only the nearest neighbours are listed, so longer bonds may be left out. In such a compound of Ti, HSE06's gap may be too wide as well as too narrow, and the levels' depths err with it. The edges' error also passes into the formation energies of charged states, and of those with a shallow or localised carrier."]}, "run_times": {"this_property": ["Our DFT code, r²SCAN single point, 2 runs (10 atoms): 5 s (75 k-points) and 8 s (7×7×7 k-mesh) on 4 vCPUs (AMD EPYC).", "Our DFT code, HSE06 single point with band energies (10 atoms, 75 k-points, bands at 3 k-points): 20 s on 16 vCPUs (AMD EPYC).", "Our DFT code, r²SCAN single point with band energies (10 atoms, 6×6×6 k-mesh, bands at 4 k-points): 7 s on 4 vCPUs (AMD EPYC).", "Our DFT code, r²SCAN DFPT Γ-point phonons, permittivity and Born charges with their ground state (10 atoms, 5×5×5 k-mesh, further k-points of its own for the field's response): 16 s on 16 vCPUs (AMD EPYC).", "pydefect, finite-size charge corrections, 16 runs: 2 to 3 s each on 4 vCPUs (AMD EPYC), summing to 38 s.", "Its runs, timed or not, include those on the perfect crystal, and any on an element, but not those behind its hull of competing phases."]}}